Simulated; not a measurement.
{"formula": "Ba2ZnSe2F2", "space_group": "P-4m2", "property": "lattice thermal conductivity", "of": {"temperature_K": 300}, "method": {"name": "the phonons' Boltzmann equation with three-phonon, four-phonon and isotope scattering, and wave-like tunnelling between branches, on forces from r²SCAN", "program": "The DFT code, phono3py 4.13 and FourPhonon 1.3, with our own scripts for the force constants", "known_error": "In our test of r²SCAN near 300 K on 44 crystals that are bonded in three dimensions, it lay typically 13% above single crystals' measured values and 50% above polycrystals', and one in ten was off by a factor of 2."}, "notes": ["The crystal is taken as perfectly ordered, and any mixing of its elements on one kind of site, as in a solid solution, would usually lower the conductivity, and greatly if their masses differ widely.", "The conductivity is a mean over directions, for the perfect lattice as it is at 0 K, whether or not that survives to this temperature.", "The force constants were fitted to the forces in 148 randomly displaced supercells, with Born charges found by perturbation theory with r²SCAN.", "The strongest bonds set the cubic forces' share, which says little of a loosely held atom.", "The carriers' medians are weighted by the heat that each mode carries, and that of the free path needn't be the product of the other two. These medians follow whichever modes still carry the heat, so more scattering can raise them.", "Branches are counted from the lowest at each wavevector.", "The phonons' mesh has 1,575 wavevectors, and a listed mode's share of the heat is that of all its equivalent wavevectors together. The modes nearest Γ also stand for the longer waves that the mesh misses, so their shares, and those of the lowest frequencies, depend on the mesh.", "Tunnelling between branches is in the conductivity, and is left out of the shares of the heat and of the medians.", "Wavevectors q are in the reciprocal axes of the conventional cell.", "The remaining notes are on the crystal's structure and ground state.", "The gap in r²SCAN is typically 20 to 30% too narrow, by our tests."], "structure": {"cell": {"a": 4.223, "c": 9.198}, "sites": [["Ba", "2g", 0, 0.5, 0.3296], ["Zn", "1a", 0, 0, 0], ["Se", "2g", 0, 0.5, 0.8485], ["F", "1c", 0.5, 0.5, 0.5], ["F", "1d", 0, 0, 0.5]], "relaxed_in": "r²SCAN", "starting_structure": "a calculated one from the Open Quantum Materials Database"}, "values": {"conductivity_W_per_m_K": 3.6, "conductivity_by_axis_W_per_m_K": {"a": 4.1, "b": 4.1, "c": 2.4}, "isotopically_pure_conductivity_W_per_m_K": 3.6, "conductivity_in_100_nm_grains_W_per_m_K": 2.7, "conductivity_by_axis_within_one_100_nm_grain_W_per_m_K": {"a": 3.3, "b": 3.3, "c": 1.7}, "frequency_below_which_heat_is_carried_in_100_nm_grains_cm-1": {"50%": 64, "90%": 197}, "percent_of_heat_by_the_lowest_three_branches_in_100_nm_grains": 56, "lattice_thermal_diffusivity_mm2_per_s": 2.1, "isochoric_heat_capacity_MJ_per_m3_K": 1.68, "heat_carriers": {"median_free_path_nm": 15, "median_speed_km_per_s": 1.8, "median_lifetime_ps": 8.8, "percent_of_heat_capacity_that_carries_half_the_heat": 3.3}, "frequency_below_which_heat_is_carried_cm-1": {"50%": 55, "90%": 136}, "percent_of_heat_by_frequency_cm-1": {"0 to 25": 18, "25 to 50": 26, "50 to 75": 24, "75 to 100": 14, "100 to 125": 7, "125 to 150": 2, "150 to 175": 1, "175 to 200": 1, "200 to 225": 2, "225 to 250": 3, "over 250": 2}, "percent_of_heat_by_branch": {"1": 22, "2": 18, "3": 24, "4": 5, "5": 6, "6": 4, "7 to 21": 20}, "modes_that_carry_the_most_heat": [{"branch": 3, "at": "q = (1/15, 0, 0)", "equivalent_wavevectors": 4, "frequency_cm-1": 22, "speed_km_per_s": 4.2, "lifetime_ps": 54, "percent_of_heat": 3.3}, {"branch": 3, "at": "q = (0, 0, 1/7)", "equivalent_wavevectors": 2, "frequency_cm-1": 18, "speed_km_per_s": 3.4, "lifetime_ps": 140, "percent_of_heat": 2.7}, {"branch": 1, "at": "q = (1/15, 0, 1/7)", "equivalent_wavevectors": 8, "frequency_cm-1": 14, "speed_km_per_s": 1.9, "lifetime_ps": 120, "percent_of_heat": 2.4}, {"branch": 3, "at": "q = (1/15, 0, 1/7)", "equivalent_wavevectors": 8, "frequency_cm-1": 31, "speed_km_per_s": 4.1, "lifetime_ps": 19, "percent_of_heat": 1.9}, {"branch": 1, "at": "q = (1/15, 0, 0)", "equivalent_wavevectors": 4, "frequency_cm-1": 11, "speed_km_per_s": 2.1, "lifetime_ps": 97, "percent_of_heat": 1.5}, {"branch": 1, "at": "q = (1/15, 1/15, 1/7)", "equivalent_wavevectors": 8, "frequency_cm-1": 16, "speed_km_per_s": 2.1, "lifetime_ps": 56, "percent_of_heat": 1.3}, {"branch": 2, "at": "q = (1/15, 1/15, 0)", "equivalent_wavevectors": 4, "frequency_cm-1": 20, "speed_km_per_s": 2.5, "lifetime_ps": 65, "percent_of_heat": 1.2}, {"branch": 3, "at": "q = (1/15, 1/15, 0)", "equivalent_wavevectors": 4, "frequency_cm-1": 29, "speed_km_per_s": 3.9, "lifetime_ps": 27, "percent_of_heat": 1.2}], "heat_capacity_weighted_anharmonic_linewidth_percent_of_frequency": 1.8, "cubic_forces_at_classical_thermal_displacements_percent_of_harmonic": 22, "four_phonon_percent_of_heat_carrying_phonons_scattering": 7, "tunnelling_percent_of_conductivity": 3}, "ground_state": {"method": "r²SCAN", "program": "dft", "energy_above_hull_meV_per_atom": 20, "magnetic_order": "none"}, "notes_on_the_results": {"notes": ["The conductivity would be 8% higher without four-phonon scattering, and 3% lower in the relaxation-time approximation.", "Our own correction for the longest sound waves, which phono3py's mesh samples poorly, gives 8% of the conductivity.", "The grains' walls are taken to scatter every phonon. The conductivity in grains includes 0.12 W/(m K) of tunnelling, which was calculated again with the walls' scattering added to the modes' widths. The values by axis within one grain include tunnelling.", "Tunnelling isn't calculated again for the mean values without four-phonon scattering and with one isotope of each element, but is held at 0.12 W/(m K).", "By the fitted force constants, the lowest optical mode at Γ is 77 cm⁻¹, moving the atoms mostly perpendicular to c, with 38% of its kinetic energy on Ba, 36% on Zn and 21% on Se; and the lowest mode of the waves that double the cell, at Z, is 42 cm⁻¹, moving the atoms mostly perpendicular to c, with 73% of its kinetic energy on Ba and 15% on Se. A mode can be low because its atoms are heavy, so these shares needn't show which atom is held most loosely.", "A separate calculation of its harmonic spectrum, by frozen waves, found no imaginary mode at its own wavevectors."]}, "run_times": {"this_property": ["Drawing of randomly displaced supercells: 1 s on 4 vCPUs (Intel Xeon).", "r²SCAN single point, 152 runs: from 9 s (21 atoms, 6 k-points) to 28 s (35 atoms, 2×2×2 k-mesh) on 4 vCPUs (AMD EPYC), summing to 43 min.", "r²SCAN DFPT permittivity and Born charges with their ground state (7 atoms, 100 k-points, further k-points of its own for the field's response): 59 s on 4 vCPUs (AMD EPYC).", "phono3py and FourPhonon, phonon Boltzmann transport with three-phonon scattering and randomly sampled four-phonon processes, after a fit of force constants to given forces (7 atoms, 1,575 three-phonon q-points): 2.6 min on 16 vCPUs (AMD EPYC).", "Together these used 3.7 vCPU-hours."]}}